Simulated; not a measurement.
{"material": "amorphous Y₀.₆Ga₀.₄O₀.₉₁N₀.₃₉ on 4H-SiC", "family": "amorphous insulators on GaN and silicon carbide", "design": {"channel": "4H-SiC", "host": "Y", "guest": "Ga", "share": 0.4, "nitrogen": 0.3}, "what": "one periodic stack of amorphous Y₀.₆Ga₀.₄O₀.₉₁N₀.₃₉ and 4H-SiC(0001), with two interfaces", "formula": "Ga18Y27C120H24N21O48Si120", "method": "Quenched from the melt with the learned potential PET-MAD, and partly relaxed in r²SCAN with the channel's inner planes held. The barriers use this stack's line-up, HSE06 edges for the channel, and dielectric-dependent PBE0 edges for the vibrating glass. The channel is two mirrored halves, whose backs are capped with hydrogen and face each other across a gap.", "check_against_measurements": {"summary": "Barriers for holes were compared with 18 photoemission values from three groups, mostly of simple oxides on GaN. A change of insulator within one group's values was 0.63 eV off, against 1.03 eV for predicting no change, but among the metal oxides alone it was hardly better than predicting no change. Barriers for electrons failed the same check (1.6 eV off, no better than no change), and oxynitrides, the interface's own dipole and the other properties are unchecked.", "properties": {"barrier for holes": {"bar": "missed, with an error in a change of 0.63 eV, where 0.5 was allowed and predicting no change gives 1.03", "least_change_taken_as_resolved": "0.65 eV"}}, "failed": {"barrier for electrons": "an error in a change of 1.63 eV, against a bar of 0.50 and 1.60 for predicting no change"}}, "known_limit": "Against 12 measured cases on GaN and SiC, ten of this method's conduction edges were within about 0.8 eV, as often high as low. MgO's was about 3 eV too low, and that of an oxide of Al and Ti 1.5 eV too high. So a change in the barrier for electrons between insulators was no better than predicting none.", "caveats": ["By our own rule, a cell is partly crystallised if its cations' strongest Bragg peak is over half a perfect crystal's. Glassy ones have 0.15 to 0.4 of it, and some lie between.", "The hybrid's gaps of these glasses can miss those of real films by about 2 eV either way. Silica's is 9.9 eV against a measured 8.9 (Afanas'ev and Stesmans, 2000), and MgO's barriers on GaN are 2.3 eV for holes and 0.1 for electrons, against a measured 1.2 and 2.8 (Supardan and colleagues, 2019)."], "quench_ps": 14.1, "partly_crystallised": false, "strongest_bragg_peak_of_the_cations": 0.235, "barriers_ev": {"electrons": 0.129, "holes": 0.538}, "r2scan_gap_at_one_k_point_ev": 0.885, "largest_force_left_ev_angstrom": 0.057, "structure_from_learned_potential": {"lattice_angstrom": [[9.228, 5.328, 0.0], [-9.228, 5.328, 0.0], [0.0, 0.0, 45.767]], "sites_fractional": [["Si", 0.002, 0.5017, 0.5966], ["Si", 0.162, 0.8303, 0.5986], ["Si", 0.9989, 0.0064, 0.5993], ["Si", 0.1673, 0.3367, 0.5988], ["Si", 0.3375, 0.6721, 0.5987], ["Si", 0.3352, 0.168, 0.6012], ["Si", 0.5005, 0.5014, 0.6017], ["Si", 0.6642, 0.8332, 0.5991], ["Si", 0.499, 0.0011, 0.6026], ["Si", 0.6709, 0.3413, 0.5975], ["Si", 0.8347, 0.6705, 0.6002], ["Si", 0.8302, 0.1672, 0.5951], ["C", 0.1689, 0.6674, 0.5843], ["C", 0.3324, 0.0003, 0.5864], ["C", 0.1685, 0.1701, 0.5858], ["C", 0.3358, 0.5032, 0.5857], ["C", 0.5009, 0.8374, 0.5854], ["C", 0.5, 0.3359, 0.5858], ["C", 0.666, 0.666, 0.5862], ["C", 0.8308, 0.9996, 0.5844], ["C", 0.6638, 0.169, 0.5851], ["C", 0.8378, 0.5067, 0.5844], ["C", 0.9979, 0.8373, 0.5854], ["C", 0.0006, 0.3342, 0.584], ["Si", 0.1675, 0.667, 0.5435], ["Si", 0.3335, 0.0004, 0.5449], ["Si", 0.1675, 0.167, 0.5444], ["Si", 0.3344, 0.5006, 0.5443], ["Si", 0.4999, 0.8342, 0.5443], ["Si", 0.4993, 0.3338, 0.5444], ["Si", 0.6661, 0.6658, 0.5446], ["Si", 0.8327, 0.9996, 0.5434], ["Si", 0.6654, 0.1663, 0.5439], ["Si", 0.8341, 0.5018, 0.5435], ["Si", 0.9994, 0.8342, 0.5442], ["Si", 0.0001, 0.3331, 0.543], ["C", 0.1667, 0.5, 0.5301], ["C", 0.3333, 0.8333, 0.5301], ["C", 0.1667, 1.0, 0.5301], ["C", 0.3333, 0.3333, 0.5301], ["C", 0.5, 0.6667, 0.5301], ["C", 0.5, 0.1667, 0.5301], ["C", 0.6667, 0.5, 0.5301], ["C", 0.8333, 0.8333, 0.5301], ["C", 0.6667, 1.0, 0.5301], ["C", 0.8333, 0.3333, 0.5301], ["C", 0.0, 0.6667, 0.5301], ["C", 0.0, 0.1667, 0.5301], ["Si", 0.1667, 0.5, 0.4888], ["Si", 0.3333, 0.8333, 0.4888], ["Si", 0.1667, 1.0, 0.4888], ["Si", 0.3333, 0.3333, 0.4888], ["Si", 0.5, 0.6667, 0.4888], ["Si", 0.5, 0.1667, 0.4888], ["Si", 0.6667, 0.5, 0.4888], ["Si", 0.8333, 0.8333, 0.4888], ["Si", 0.6667, 1.0, 0.4888], ["Si", 0.8333, 0.3333, 0.4888], ["Si", 0.0, 0.6667, 0.4888], ["Si", 0.0, 0.1667, 0.4888], ["C", 0.1667, 0.6667, 0.475], ["C", 0.3333, 0.0, 0.475], ["C", 0.1667, 0.1667, 0.475], ["C", 0.3333, 0.5, 0.475], ["C", 0.5, 0.8333, 0.475], ["C", 0.5, 0.3333, 0.475], ["C", 0.6667, 0.6667, 0.475], ["C", 0.8333, 0.0, 0.475], ["C", 0.6667, 0.1667, 0.475], ["C", 0.8333, 0.5, 0.475], ["C", 0.0, 0.8333, 0.475], ["C", 0.0, 0.3333, 0.475], ["Si", 0.1667, 0.6667, 0.4337], ["Si", 0.3333, 0.0, 0.4337], ["Si", 0.1667, 0.1667, 0.4337], ["Si", 0.3333, 0.5, 0.4337], ["Si", 0.5, 0.8333, 0.4337], ["Si", 0.5, 0.3333, 0.4337], ["Si", 0.6667, 0.6667, 0.4337], ["Si", 0.8333, 0.0, 0.4337], ["Si", 0.6667, 0.1667, 0.4337], ["Si", 0.8333, 0.5, 0.4337], ["Si", 0.0, 0.8333, 0.4337], ["Si", 0.0, 0.3333, 0.4337], ["C", 1.0, 0.5, 0.4201], ["C", 0.1667, 0.8333, 0.4201], ["C", 0.0, 0.0, 0.4201], ["C", 0.1667, 0.3333, 0.4201], ["C", 0.3333, 0.6667, 0.4201], ["C", 0.3333, 0.1667, 0.4201], ["C", 0.5, 0.5, 0.4201], ["C", 0.6667, 0.8333, 0.4201], ["C", 0.5, 1.0, 0.4201], ["C", 0.6667, 0.3333, 0.4201], ["C", 0.8333, 0.6667, 0.4201], ["C", 0.8333, 0.1667, 0.4201], ["Si", 1.0, 0.5, 0.3787], ["Si", 0.1667, 0.8333, 0.3787], ["Si", 0.0, 0.0, 0.3787], ["Si", 0.1667, 0.3333, 0.3787], ["Si", 0.3333, 0.6667, 0.3787], ["Si", 0.3333, 0.1667, 0.3787], ["Si", 0.5, 0.5, 0.3787], ["Si", 0.6667, 0.8333, 0.3787], ["Si", 0.5, 1.0, 0.3787], ["Si", 0.6667, 0.3333, 0.3787], ["Si", 0.8333, 0.6667, 0.3787], ["Si", 0.8333, 0.1667, 0.3787], ["C", 0.1667, 0.6667, 0.3649], ["C", 0.3333, 0.0, 0.3649], ["C", 0.1667, 0.1667, 0.3649], ["C", 0.3333, 0.5, 0.3649], ["C", 0.5, 0.8333, 0.3649], ["C", 0.5, 0.3333, 0.3649], ["C", 0.6667, 0.6667, 0.3649], ["C", 0.8333, 0.0, 0.3649], ["C", 0.6667, 0.1667, 0.3649], ["C", 0.8333, 0.5, 0.3649], ["C", 0.0, 0.8333, 0.3649], ["C", 0.0, 0.3333, 0.3649], ["H", 0.1667, 0.6667, 0.3416], ["H", 0.3333, 0.0, 0.3416], ["H", 0.1667, 0.1667, 0.3416], ["H", 0.3333, 0.5, 0.3416], ["H", 0.5, 0.8333, 0.3416], ["H", 0.5, 0.3333, 0.3416], ["H", 0.6667, 0.6667, 0.3416], ["H", 0.8333, 0.0, 0.3416], ["H", 0.6667, 0.1667, 0.3416], ["H", 0.8333, 0.5, 0.3416], ["H", 0.0, 0.8333, 0.3416], ["H", 0.0, 0.3333, 0.3416], ["Si", 0.0028, 0.5065, 0.9963], ["Si", 0.1656, 0.8343, 0.0079], ["Si", 0.0001, 0.0013, 0.998], ["Si", 0.1709, 0.3339, 0.9986], ["Si", 0.3346, 0.67, 0.9989], ["Si", 0.3301, 0.1693, 0.9972], ["Si", 0.5014, 0.5066, 0.0097], ["Si", 0.6683, 0.8419, 0.9991], ["Si", 0.4995, 0.0025, 0.0008], ["Si", 0.6619, 0.3325, 0.9959], ["Si", 0.8287, 0.6627, 0.9985], ["Si", 0.8342, 0.1698, 0.9962], ["C", 0.167, 0.6674, 0.0139], ["C", 0.3323, 0.0043, 0.0137], ["C", 0.1661, 0.1669, 0.0131], ["C", 0.3312, 0.5022, 0.0146], ["C", 0.5, 0.8358, 0.014], ["C", 0.4989, 0.3353, 0.0131], ["C", 0.6699, 0.674, 0.0145], ["C", 0.8358, 0.0049, 0.013], ["C", 0.6668, 0.1703, 0.0123], ["C", 0.8311, 0.498, 0.012], ["C", 0.9963, 0.8315, 0.0135], ["C", 0.0032, 0.3377, 0.0111], ["Si", 0.1663, 0.6657, 0.0555], ["Si", 0.3335, 0.0015, 0.0556], ["Si", 0.166, 0.1668, 0.0543], ["Si", 0.332, 0.5001, 0.0559], ["Si", 0.5007, 0.8341, 0.0548], ["Si", 0.5001, 0.3328, 0.0552], ["Si", 0.6682, 0.6687, 0.0559], ["Si", 0.834, 0.0021, 0.0541], ["Si", 0.6682, 0.168, 0.0539], ["Si", 0.8328, 0.4986, 0.0537], ["Si", 0.9985, 0.8328, 0.0554], ["Si", 0.9998, 0.3334, 0.0534], ["C", 0.1667, 0.5, 0.0687], ["C", 0.3333, 0.8333, 0.0687], ["C", 0.1667, 1.0, 0.0687], ["C", 0.3333, 0.3333, 0.0687], ["C", 0.5, 0.6667, 0.0687], ["C", 0.5, 0.1667, 0.0687], ["C", 0.6667, 0.5, 0.0687], ["C", 0.8333, 0.8333, 0.0687], ["C", 0.6667, 1.0, 0.0687], ["C", 0.8333, 0.3333, 0.0687], ["C", 0.0, 0.6667, 0.0687], ["C", 0.0, 0.1667, 0.0687], ["Si", 0.1667, 0.5, 0.11], ["Si", 0.3333, 0.8333, 0.11], ["Si", 0.1667, 1.0, 0.11], ["Si", 0.3333, 0.3333, 0.11], ["Si", 0.5, 0.6667, 0.11], ["Si", 0.5, 0.1667, 0.11], ["Si", 0.6667, 0.5, 0.11], ["Si", 0.8333, 0.8333, 0.11], ["Si", 0.6667, 1.0, 0.11], ["Si", 0.8333, 0.3333, 0.11], ["Si", 0.0, 0.6667, 0.11], ["Si", 0.0, 0.1667, 0.11], ["C", 0.1667, 0.6667, 0.1238], ["C", 0.3333, 0.0, 0.1238], ["C", 0.1667, 0.1667, 0.1238], ["C", 0.3333, 0.5, 0.1238], ["C", 0.5, 0.8333, 0.1238], ["C", 0.5, 0.3333, 0.1238], ["C", 0.6667, 0.6667, 0.1238], ["C", 0.8333, 0.0, 0.1238], ["C", 0.6667, 0.1667, 0.1238], ["C", 0.8333, 0.5, 0.1238], ["C", 0.0, 0.8333, 0.1238], ["C", 0.0, 0.3333, 0.1238], ["Si", 0.1667, 0.6667, 0.1651], ["Si", 0.3333, 0.0, 0.1651], ["Si", 0.1667, 0.1667, 0.1651], ["Si", 0.3333, 0.5, 0.1651], ["Si", 0.5, 0.8333, 0.1651], ["Si", 0.5, 0.3333, 0.1651], ["Si", 0.6667, 0.6667, 0.1651], ["Si", 0.8333, 0.0, 0.1651], ["Si", 0.6667, 0.1667, 0.1651], ["Si", 0.8333, 0.5, 0.1651], ["Si", 0.0, 0.8333, 0.1651], ["Si", 0.0, 0.3333, 0.1651], ["C", 1.0, 0.5, 0.1787], ["C", 0.1667, 0.8333, 0.1787], ["C", 0.0, 0.0, 0.1787], ["C", 0.1667, 0.3333, 0.1787], ["C", 0.3333, 0.6667, 0.1787], ["C", 0.3333, 0.1667, 0.1787], ["C", 0.5, 0.5, 0.1787], ["C", 0.6667, 0.8333, 0.1787], ["C", 0.5, 1.0, 0.1787], ["C", 0.6667, 0.3333, 0.1787], ["C", 0.8333, 0.6667, 0.1787], ["C", 0.8333, 0.1667, 0.1787], ["Si", 1.0, 0.5, 0.2201], ["Si", 0.1667, 0.8333, 0.2201], ["Si", 0.0, 0.0, 0.2201], ["Si", 0.1667, 0.3333, 0.2201], ["Si", 0.3333, 0.6667, 0.2201], ["Si", 0.3333, 0.1667, 0.2201], ["Si", 0.5, 0.5, 0.2201], ["Si", 0.6667, 0.8333, 0.2201], ["Si", 0.5, 1.0, 0.2201], ["Si", 0.6667, 0.3333, 0.2201], ["Si", 0.8333, 0.6667, 0.2201], ["Si", 0.8333, 0.1667, 0.2201], ["C", 0.1667, 0.6667, 0.2338], ["C", 0.3333, 0.0, 0.2338], ["C", 0.1667, 0.1667, 0.2338], ["C", 0.3333, 0.5, 0.2338], ["C", 0.5, 0.8333, 0.2338], ["C", 0.5, 0.3333, 0.2338], ["C", 0.6667, 0.6667, 0.2338], ["C", 0.8333, 0.0, 0.2338], ["C", 0.6667, 0.1667, 0.2338], ["C", 0.8333, 0.5, 0.2338], ["C", 0.0, 0.8333, 0.2338], ["C", 0.0, 0.3333, 0.2338], ["H", 0.1667, 0.6667, 0.2572], ["H", 0.3333, 0.0, 0.2572], ["H", 0.1667, 0.1667, 0.2572], ["H", 0.3333, 0.5, 0.2572], ["H", 0.5, 0.8333, 0.2572], ["H", 0.5, 0.3333, 0.2572], ["H", 0.6667, 0.6667, 0.2572], ["H", 0.8333, 0.0, 0.2572], ["H", 0.6667, 0.1667, 0.2572], ["H", 0.8333, 0.5, 0.2572], ["H", 0.0, 0.8333, 0.2572], ["H", 0.0, 0.3333, 0.2572], ["O", 0.4007, 0.567, 0.9111], ["Y", 0.8426, 0.8077, 0.8627], ["Ga", 0.2011, 0.6187, 0.7714], ["O", 0.1982, 0.6609, 0.8964], ["Y", 0.5631, 0.9256, 0.7716], ["Y", 0.7787, 0.1491, 0.7194], ["O", 0.4849, 0.9934, 0.9656], ["O", 0.5823, 0.7345, 0.7637], ["O", 0.1594, 0.4653, 0.8458], ["O", 0.0412, 0.7834, 0.8663], ["Y", 0.8358, 0.8453, 0.6658], ["O", 0.5519, 0.9567, 0.7209], ["O", 0.6127, 0.2509, 0.8892], ["N", 0.3365, 0.7352, 0.8018], ["N", 0.34, 0.1743, 0.6391], ["N", 0.3348, 0.3863, 0.6943], ["Y", 0.9763, 0.75, 0.7585], ["N", 0.6677, 0.8439, 0.9619], ["Y", 0.0825, 0.7549, 0.9161], ["O", 0.1924, 0.1618, 0.747], ["Y", 0.228, 0.2915, 0.7877], ["O", 0.3408, 0.6755, 0.6351], ["O", 0.7416, 0.598, 0.753], ["Y", 0.4715, 0.1203, 0.9275], ["Ga", 0.5372, 0.5243, 0.6853], ["Y", 0.885, 0.9789, 0.7949], ["N", 0.012, 0.5312, 0.9592], ["Ga", 0.7053, 0.7584, 0.7324], ["Ga", 0.1371, 0.6631, 0.7095], ["O", 0.8348, 0.6692, 0.6363], ["N", 0.888, 0.9018, 0.7459], ["Ga", 0.4076, 0.7402, 0.8934], ["O", 0.0578, 0.8991, 0.7938], ["O", 0.6621, 0.8274, 0.6343], ["Y", 0.0062, 0.2307, 0.8595], ["O", 0.2903, 0.8167, 0.6887], ["Ga", 0.7472, 0.4385, 0.8801], ["O", 0.0291, 0.038, 0.8527], ["Y", 0.7763, 0.0477, 0.9196], ["O", 0.8046, 0.3497, 0.7426], ["Ga", 0.368, 0.9338, 0.7243], ["N", 0.3437, 0.1846, 0.9608], ["O", 0.0135, 0.2093, 0.7082], ["Y", 0.2216, 0.9629, 0.6655], ["Ga", 0.0311, 0.0525, 0.7235], ["N", 0.3967, 0.979, 0.8415], ["Y", 0.5602, 0.204, 0.6645], ["O", 0.6895, 0.3637, 0.6324], ["Y", 0.4495, 0.4827, 0.8721], ["Y", 0.0566, 0.5988, 0.8454], ["O", 0.6755, 0.5543, 0.8665], ["Y", 0.1655, 0.4836, 0.9315], ["O", 0.9855, 0.0192, 0.6345], ["O", 0.8408, 0.8793, 0.9079], ["O", 0.653, 0.9794, 0.816], ["O", 0.0598, 0.2604, 0.9066], ["Ga", 0.1837, 0.5231, 0.6525], ["O", 0.2314, 0.9932, 0.9084], ["N", 0.3304, 0.6628, 0.9626], ["O", 0.4769, 0.3617, 0.7705], ["Y", 0.4708, 0.4195, 0.9457], ["Ga", 0.4948, 0.2246, 0.7922], ["O", 0.32, 0.156, 0.8129], ["Ga", 0.4918, 0.8273, 0.9485], ["O", 0.8613, 0.4016, 0.8532], ["N", 0.6443, 0.338, 0.9581], ["O", 0.0499, 0.9624, 0.6906], ["O", 0.1374, 0.804, 0.6331], ["Ga", 0.8268, 0.4921, 0.9471], ["N", 0.8106, 0.6548, 0.9613], ["Y", 0.525, 0.8498, 0.6699], ["O", 0.673, 0.2803, 0.8065], ["Ga", 0.7595, 0.4762, 0.7259], ["O", 0.0087, 0.2169, 0.8071], ["N", 0.9987, 0.9846, 0.9615], ["N", 0.5204, 0.9196, 0.9118], ["O", 0.4874, 0.4915, 0.6382], ["Y", 0.6059, 0.5881, 0.7924], ["Ga", 0.3086, 0.3205, 0.6542], ["Y", 0.2675, 0.9255, 0.7971], ["O", 0.3901, 0.0909, 0.7018], ["O", 0.9408, 0.6332, 0.7085], ["Ga", 0.8244, 0.8249, 0.9472], ["O", 0.7877, 0.0992, 0.7655], ["Ga", 0.1783, 0.4013, 0.7164], ["O", 0.7916, 0.2756, 0.6781], ["Y", 0.2248, 0.0214, 0.8609], ["O", 0.8747, 0.5533, 0.9078], ["N", 0.4681, 0.7067, 0.8567], ["Y", 0.8629, 0.5062, 0.665], ["Y", 0.887, 0.3262, 0.7852], ["O", 0.2038, 0.3436, 0.963], ["O", 0.8311, 0.1717, 0.961], ["N", 0.5032, 0.005, 0.6393], ["Y", 0.9363, 0.2019, 0.6593], ["O", 0.7701, 0.7681, 0.8168], ["N", 0.6305, 0.7167, 0.6946], ["Y", 0.6476, 0.1568, 0.8492], ["O", 0.4418, 0.0621, 0.766], ["O", 0.3993, 0.4654, 0.8189], ["Ga", 0.477, 0.8604, 0.8349], ["O", 0.0079, 0.492, 0.6325], ["Y", 0.1554, 0.1414, 0.9307], ["Ga", 0.3294, 0.5895, 0.8273], ["O", 0.0236, 0.5781, 0.7938], ["N", 0.2079, 0.7747, 0.746], ["O", 0.7882, 0.1004, 0.8724], ["N", 0.1759, 0.4418, 0.7574], ["O", 0.7729, 0.0082, 0.68], ["N", 0.1627, 0.3457, 0.6365], ["Y", 0.4063, 0.2701, 0.7264], ["N", 0.6262, 0.4127, 0.6953], ["O", 0.388, 0.306, 0.905], ["N", 0.1138, 0.4999, 0.6901]]}, "structure_after_r2scan": {"lattice_angstrom": [[9.228, 5.328, 0.0], [-9.228, 5.328, 0.0], [0.0, 0.0, 45.767]], "sites_fractional": [["Si", 0.0026, 0.501, 0.5971], ["Si", 0.1618, 0.828, 0.5988], ["Si", 0.0003, 0.0048, 0.5995], ["Si", 0.1692, 0.3331, 0.599], ["Si", 0.337, 0.6687, 0.5988], ["Si", 0.3359, 0.164, 0.6015], ["Si", 0.5005, 0.4982, 0.6015], ["Si", 0.6629, 0.8284, 0.5992], ["Si", 0.4977, 0.9952, 0.6027], ["Si", 0.6709, 0.3396, 0.5977], ["Si", 0.8344, 0.6674, 0.6003], ["Si", 0.8296, 0.1646, 0.5898], ["C", 0.1689, 0.6654, 0.5844], ["C", 0.3328, 0.9971, 0.5866], ["C", 0.1693, 0.1671, 0.5858], ["C", 0.3353, 0.5004, 0.5857], ["C", 0.5011, 0.8338, 0.5854], ["C", 0.5003, 0.3331, 0.5858], ["C", 0.6662, 0.6635, 0.5862], ["C", 0.8305, 0.9975, 0.5846], ["C", 0.6633, 0.1663, 0.5854], ["C", 0.8378, 0.5039, 0.5846], ["C", 0.9978, 0.8355, 0.5856], ["C", 0.0003, 0.3315, 0.5846], ["Si", 0.1675, 0.667, 0.5437], ["Si", 0.3332, 0.9993, 0.545], ["Si", 0.1682, 0.1665, 0.5445], ["Si", 0.3346, 0.5, 0.5444], ["Si", 0.4994, 0.8331, 0.5443], ["Si", 0.4994, 0.3336, 0.5445], ["Si", 0.6657, 0.665, 0.5446], ["Si", 0.8326, 0.9985, 0.5429], ["Si", 0.6646, 0.1658, 0.5432], ["Si", 0.8342, 0.5019, 0.5437], ["Si", 0.9996, 0.834, 0.5444], ["Si", 0.0008, 0.3334, 0.5426], ["C", 0.1667, 0.5, 0.5301], ["C", 0.3333, 0.8333, 0.5301], ["C", 0.1667, 1.0, 0.5301], ["C", 0.3333, 0.3333, 0.5301], ["C", 0.5, 0.6667, 0.5301], ["C", 0.5, 0.1667, 0.5301], ["C", 0.6667, 0.5, 0.5301], ["C", 0.8333, 0.8333, 0.5301], ["C", 0.6667, 1.0, 0.5301], ["C", 0.8333, 0.3333, 0.5301], ["C", 0.0, 0.6667, 0.5301], ["C", 0.0, 0.1667, 0.5301], ["Si", 0.1667, 0.5, 0.4888], ["Si", 0.3333, 0.8333, 0.4888], ["Si", 0.1667, 1.0, 0.4888], ["Si", 0.3333, 0.3333, 0.4888], ["Si", 0.5, 0.6667, 0.4888], ["Si", 0.5, 0.1667, 0.4888], ["Si", 0.6667, 0.5, 0.4888], ["Si", 0.8333, 0.8333, 0.4888], ["Si", 0.6667, 1.0, 0.4888], ["Si", 0.8333, 0.3333, 0.4888], ["Si", 0.0, 0.6667, 0.4888], ["Si", 0.0, 0.1667, 0.4888], ["C", 0.1667, 0.6667, 0.475], ["C", 0.3333, 0.0, 0.475], ["C", 0.1667, 0.1667, 0.475], ["C", 0.3333, 0.5, 0.475], ["C", 0.5, 0.8333, 0.475], ["C", 0.5, 0.3333, 0.475], ["C", 0.6667, 0.6667, 0.475], ["C", 0.8333, 0.0, 0.475], ["C", 0.6667, 0.1667, 0.475], ["C", 0.8333, 0.5, 0.475], ["C", 0.0, 0.8333, 0.475], ["C", 0.0, 0.3333, 0.475], ["Si", 0.1667, 0.6667, 0.4337], ["Si", 0.3333, 0.0, 0.4337], ["Si", 0.1667, 0.1667, 0.4337], ["Si", 0.3333, 0.5, 0.4337], ["Si", 0.5, 0.8333, 0.4337], ["Si", 0.5, 0.3333, 0.4337], ["Si", 0.6667, 0.6667, 0.4337], ["Si", 0.8333, 0.0, 0.4337], ["Si", 0.6667, 0.1667, 0.4337], ["Si", 0.8333, 0.5, 0.4337], ["Si", 0.0, 0.8333, 0.4337], ["Si", 0.0, 0.3333, 0.4337], ["C", 1.0, 0.5, 0.4201], ["C", 0.1667, 0.8333, 0.4201], ["C", 0.0, 0.0, 0.4201], ["C", 0.1667, 0.3333, 0.4201], ["C", 0.3333, 0.6667, 0.4201], ["C", 0.3333, 0.1667, 0.4201], ["C", 0.5, 0.5, 0.4201], ["C", 0.6667, 0.8333, 0.4201], ["C", 0.5, 1.0, 0.4201], ["C", 0.6667, 0.3333, 0.4201], ["C", 0.8333, 0.6667, 0.4201], ["C", 0.8333, 0.1667, 0.4201], ["Si", 1.0, 0.5, 0.3787], ["Si", 0.1667, 0.8333, 0.3787], ["Si", 0.0, 0.0, 0.3787], ["Si", 0.1667, 0.3333, 0.3787], ["Si", 0.3333, 0.6667, 0.3787], ["Si", 0.3333, 0.1667, 0.3787], ["Si", 0.5, 0.5, 0.3787], ["Si", 0.6667, 0.8333, 0.3787], ["Si", 0.5, 1.0, 0.3787], ["Si", 0.6667, 0.3333, 0.3787], ["Si", 0.8333, 0.6667, 0.3787], ["Si", 0.8333, 0.1667, 0.3787], ["C", 0.1667, 0.6667, 0.3649], ["C", 0.3333, 0.0, 0.3649], ["C", 0.1667, 0.1667, 0.3649], ["C", 0.3333, 0.5, 0.3649], ["C", 0.5, 0.8333, 0.3649], ["C", 0.5, 0.3333, 0.3649], ["C", 0.6667, 0.6667, 0.3649], ["C", 0.8333, 0.0, 0.3649], ["C", 0.6667, 0.1667, 0.3649], ["C", 0.8333, 0.5, 0.3649], ["C", 0.0, 0.8333, 0.3649], ["C", 0.0, 0.3333, 0.3649], ["H", 0.1667, 0.6667, 0.3416], ["H", 0.3333, 0.0, 0.3416], ["H", 0.1667, 0.1667, 0.3416], ["H", 0.3333, 0.5, 0.3416], ["H", 0.5, 0.8333, 0.3416], ["H", 0.5, 0.3333, 0.3416], ["H", 0.6667, 0.6667, 0.3416], ["H", 0.8333, 0.0, 0.3416], ["H", 0.6667, 0.1667, 0.3416], ["H", 0.8333, 0.5, 0.3416], ["H", 0.0, 0.8333, 0.3416], ["H", 0.0, 0.3333, 0.3416], ["Si", 0.0026, 0.5029, 0.9965], ["Si", 0.1652, 0.8322, 0.0075], ["Si", 0.998, 0.9993, 0.9984], ["Si", 0.1708, 0.3303, 0.9988], ["Si", 0.3331, 0.6681, 0.9986], ["Si", 0.3281, 0.1641, 0.9977], ["Si", 0.5013, 0.504, 0.0103], ["Si", 0.6675, 0.8383, 0.9991], ["Si", 0.4994, 0.9994, 0.0008], ["Si", 0.6609, 0.3304, 0.9963], ["Si", 0.8318, 0.6606, 0.9985], ["Si", 0.8325, 0.1669, 0.9962], ["C", 0.1662, 0.6654, 0.014], ["C", 0.3324, 0.0011, 0.0139], ["C", 0.1651, 0.1641, 0.0134], ["C", 0.3316, 0.5005, 0.0144], ["C", 0.4993, 0.833, 0.014], ["C", 0.4974, 0.3326, 0.0132], ["C", 0.6702, 0.6706, 0.0141], ["C", 0.8338, 0.0025, 0.0133], ["C", 0.6659, 0.1681, 0.0124], ["C", 0.8315, 0.4954, 0.0123], ["C", 0.9968, 0.8306, 0.0137], ["C", 0.0031, 0.3347, 0.011], ["Si", 0.1663, 0.6659, 0.0554], ["Si", 0.333, 0.0005, 0.0555], ["Si", 0.1654, 0.1659, 0.0543], ["Si", 0.332, 0.5, 0.0559], ["Si", 0.5005, 0.8337, 0.0547], ["Si", 0.4995, 0.3324, 0.0554], ["Si", 0.6683, 0.6682, 0.0558], ["Si", 0.8335, 0.0017, 0.0541], ["Si", 0.6681, 0.1675, 0.0538], ["Si", 0.8331, 0.4981, 0.0537], ["Si", 0.999, 0.8325, 0.0553], ["Si", 0.9996, 0.3325, 0.0533], ["C", 0.1667, 0.5, 0.0687], ["C", 0.3333, 0.8333, 0.0687], ["C", 0.1667, 1.0, 0.0687], ["C", 0.3333, 0.3333, 0.0687], ["C", 0.5, 0.6667, 0.0687], ["C", 0.5, 0.1667, 0.0687], ["C", 0.6667, 0.5, 0.0687], ["C", 0.8333, 0.8333, 0.0687], ["C", 0.6667, 1.0, 0.0687], ["C", 0.8333, 0.3333, 0.0687], ["C", 0.0, 0.6667, 0.0687], ["C", 0.0, 0.1667, 0.0687], ["Si", 0.1667, 0.5, 0.11], ["Si", 0.3333, 0.8333, 0.11], ["Si", 0.1667, 1.0, 0.11], ["Si", 0.3333, 0.3333, 0.11], ["Si", 0.5, 0.6667, 0.11], ["Si", 0.5, 0.1667, 0.11], ["Si", 0.6667, 0.5, 0.11], ["Si", 0.8333, 0.8333, 0.11], ["Si", 0.6667, 1.0, 0.11], ["Si", 0.8333, 0.3333, 0.11], ["Si", 0.0, 0.6667, 0.11], ["Si", 0.0, 0.1667, 0.11], ["C", 0.1667, 0.6667, 0.1238], ["C", 0.3333, 0.0, 0.1238], ["C", 0.1667, 0.1667, 0.1238], ["C", 0.3333, 0.5, 0.1238], ["C", 0.5, 0.8333, 0.1238], ["C", 0.5, 0.3333, 0.1238], ["C", 0.6667, 0.6667, 0.1238], ["C", 0.8333, 0.0, 0.1238], ["C", 0.6667, 0.1667, 0.1238], ["C", 0.8333, 0.5, 0.1238], ["C", 0.0, 0.8333, 0.1238], ["C", 0.0, 0.3333, 0.1238], ["Si", 0.1667, 0.6667, 0.1651], ["Si", 0.3333, 0.0, 0.1651], ["Si", 0.1667, 0.1667, 0.1651], ["Si", 0.3333, 0.5, 0.1651], ["Si", 0.5, 0.8333, 0.1651], ["Si", 0.5, 0.3333, 0.1651], ["Si", 0.6667, 0.6667, 0.1651], ["Si", 0.8333, 0.0, 0.1651], ["Si", 0.6667, 0.1667, 0.1651], ["Si", 0.8333, 0.5, 0.1651], ["Si", 0.0, 0.8333, 0.1651], ["Si", 0.0, 0.3333, 0.1651], ["C", 1.0, 0.5, 0.1787], ["C", 0.1667, 0.8333, 0.1787], ["C", 0.0, 0.0, 0.1787], ["C", 0.1667, 0.3333, 0.1787], ["C", 0.3333, 0.6667, 0.1787], ["C", 0.3333, 0.1667, 0.1787], ["C", 0.5, 0.5, 0.1787], ["C", 0.6667, 0.8333, 0.1787], ["C", 0.5, 1.0, 0.1787], ["C", 0.6667, 0.3333, 0.1787], ["C", 0.8333, 0.6667, 0.1787], ["C", 0.8333, 0.1667, 0.1787], ["Si", 1.0, 0.5, 0.2201], ["Si", 0.1667, 0.8333, 0.2201], ["Si", 0.0, 0.0, 0.2201], ["Si", 0.1667, 0.3333, 0.2201], ["Si", 0.3333, 0.6667, 0.2201], ["Si", 0.3333, 0.1667, 0.2201], ["Si", 0.5, 0.5, 0.2201], ["Si", 0.6667, 0.8333, 0.2201], ["Si", 0.5, 1.0, 0.2201], ["Si", 0.6667, 0.3333, 0.2201], ["Si", 0.8333, 0.6667, 0.2201], ["Si", 0.8333, 0.1667, 0.2201], ["C", 0.1667, 0.6667, 0.2338], ["C", 0.3333, 0.0, 0.2338], ["C", 0.1667, 0.1667, 0.2338], ["C", 0.3333, 0.5, 0.2338], ["C", 0.5, 0.8333, 0.2338], ["C", 0.5, 0.3333, 0.2338], ["C", 0.6667, 0.6667, 0.2338], ["C", 0.8333, 0.0, 0.2338], ["C", 0.6667, 0.1667, 0.2338], ["C", 0.8333, 0.5, 0.2338], ["C", 0.0, 0.8333, 0.2338], ["C", 0.0, 0.3333, 0.2338], ["H", 0.1667, 0.6667, 0.2572], ["H", 0.3333, 0.0, 0.2572], ["H", 0.1667, 0.1667, 0.2572], ["H", 0.3333, 0.5, 0.2572], ["H", 0.5, 0.8333, 0.2572], ["H", 0.5, 0.3333, 0.2572], ["H", 0.6667, 0.6667, 0.2572], ["H", 0.8333, 0.0, 0.2572], ["H", 0.6667, 0.1667, 0.2572], ["H", 0.8333, 0.5, 0.2572], ["H", 0.0, 0.8333, 0.2572], ["H", 0.0, 0.3333, 0.2572], ["O", 0.4038, 0.5491, 0.9123], ["Y", 0.8471, 0.7914, 0.8634], ["Ga", 0.2059, 0.6021, 0.772], ["O", 0.1998, 0.6423, 0.8961], ["Y", 0.5655, 0.906, 0.7721], ["Y", 0.7774, 0.1339, 0.7202], ["O", 0.4858, 0.9884, 0.9655], ["O", 0.5919, 0.72, 0.7644], ["O", 0.1632, 0.4453, 0.8459], ["O", 0.0446, 0.7653, 0.8674], ["Y", 0.8388, 0.8387, 0.6656], ["O", 0.5534, 0.9382, 0.7215], ["O", 0.6145, 0.2373, 0.8891], ["N", 0.3449, 0.7171, 0.8018], ["N", 0.3423, 0.1671, 0.6394], ["N", 0.3382, 0.3735, 0.6945], ["Y", 0.981, 0.7314, 0.7604], ["N", 0.6658, 0.8357, 0.962], ["Y", 0.0857, 0.7368, 0.917], ["O", 0.1979, 0.1454, 0.7474], ["Y", 0.2317, 0.2705, 0.7886], ["O", 0.3416, 0.6708, 0.6352], ["O", 0.7461, 0.5818, 0.7536], ["Y", 0.4725, 0.1157, 0.9279], ["Ga", 0.5409, 0.5135, 0.686], ["Y", 0.8856, 0.9595, 0.795], ["N", 0.0118, 0.5232, 0.9593], ["Ga", 0.7133, 0.7426, 0.7328], ["Ga", 0.1391, 0.6484, 0.7098], ["O", 0.8343, 0.6623, 0.6363], ["N", 0.8956, 0.8844, 0.7464], ["Ga", 0.4118, 0.7237, 0.8937], ["O", 0.0644, 0.8845, 0.795], ["O", 0.6645, 0.8228, 0.6344], ["Y", 0.0106, 0.2129, 0.8599], ["O", 0.292, 0.8031, 0.6892], ["Ga", 0.751, 0.4237, 0.8798], ["O", 0.0352, 0.0215, 0.855], ["Y", 0.7806, 0.0394, 0.9198], ["O", 0.8078, 0.3344, 0.7435], ["Ga", 0.3706, 0.9182, 0.7252], ["N", 0.3401, 0.1741, 0.9613], ["O", 0.0156, 0.1953, 0.7099], ["Y", 0.2293, 0.9547, 0.6662], ["Ga", 0.0356, 0.0367, 0.7244], ["N", 0.3981, 0.9554, 0.8429], ["Y", 0.5646, 0.1951, 0.6646], ["O", 0.69, 0.3555, 0.6327], ["Y", 0.4518, 0.4644, 0.8724], ["Y", 0.064, 0.582, 0.8468], ["O", 0.6782, 0.5396, 0.8671], ["Y", 0.1623, 0.4698, 0.9319], ["O", 0.9821, 0.0194, 0.6345], ["O", 0.8398, 0.8667, 0.9079], ["O", 0.6579, 0.9595, 0.8166], ["O", 0.0587, 0.2454, 0.9072], ["Ga", 0.1862, 0.5167, 0.6527], ["O", 0.2297, 0.9749, 0.9098], ["N", 0.3257, 0.6594, 0.9622], ["O", 0.4827, 0.3442, 0.7707], ["Y", 0.4612, 0.4095, 0.9456], ["Ga", 0.4998, 0.2062, 0.7922], ["O", 0.3273, 0.1378, 0.8136], ["Ga", 0.4907, 0.8215, 0.9484], ["O", 0.8659, 0.3874, 0.8534], ["N", 0.6405, 0.3363, 0.9586], ["O", 0.0544, 0.9539, 0.6901], ["O", 0.1372, 0.802, 0.6333], ["Ga", 0.8253, 0.4834, 0.9473], ["N", 0.8224, 0.6537, 0.9613], ["Y", 0.5281, 0.8405, 0.6702], ["O", 0.6761, 0.2581, 0.807], ["Ga", 0.7645, 0.4616, 0.7264], ["O", 0.0117, 0.1956, 0.8076], ["N", 0.9925, 0.9834, 0.9619], ["N", 0.5222, 0.907, 0.9111], ["O", 0.4881, 0.4861, 0.6379], ["Y", 0.6103, 0.5702, 0.7931], ["Ga", 0.3127, 0.3152, 0.654], ["Y", 0.2723, 0.9071, 0.7984], ["O", 0.3986, 0.0791, 0.7027], ["O", 0.9438, 0.6178, 0.7089], ["Ga", 0.8237, 0.8174, 0.9474], ["O", 0.7902, 0.0813, 0.7656], ["Ga", 0.1846, 0.389, 0.7174], ["O", 0.7972, 0.2667, 0.6779], ["Y", 0.2275, 0.0, 0.862], ["O", 0.8771, 0.5367, 0.908], ["N", 0.4702, 0.6854, 0.8572], ["Y", 0.8622, 0.4981, 0.665], ["Y", 0.8916, 0.308, 0.786], ["O", 0.2079, 0.3391, 0.9635], ["O", 0.8275, 0.1677, 0.961], ["N", 0.5048, 0.9972, 0.6395], ["Y", 0.9513, 0.1975, 0.6632], ["O", 0.7772, 0.7487, 0.8171], ["N", 0.6368, 0.7061, 0.695], ["Y", 0.6474, 0.1374, 0.8498], ["O", 0.4448, 0.0414, 0.7665], ["O", 0.4031, 0.4447, 0.8194], ["Ga", 0.4812, 0.84, 0.8354], ["O", 0.0118, 0.4903, 0.6329], ["Y", 0.1533, 0.1248, 0.9306], ["Ga", 0.3333, 0.5695, 0.8273], ["O", 0.029, 0.5605, 0.7946], ["N", 0.2105, 0.757, 0.7464], ["O", 0.7925, 0.089, 0.873], ["N", 0.1824, 0.425, 0.7583], ["O", 0.7758, 0.9998, 0.6807], ["N", 0.1646, 0.3401, 0.6366], ["Y", 0.4107, 0.257, 0.7268], ["N", 0.6303, 0.4015, 0.6959], ["O", 0.3897, 0.289, 0.9057], ["N", 0.1191, 0.4852, 0.6906]]}, "definitions": "The barrier for holes is the channel's valence edge less the insulator's, and that for electrons is the insulator's conduction edge less the channel's. By our own rule, the glass's valence edge passes over one filled level for every 20 anions, which in oxides usually puts it 0.2 to 0.7 eV under the highest, and with nitrogen can put it further. Its conduction edge passes over up to as many empty levels that are spread over fewer than ten atoms.", "run_times": ["r²SCAN and HSE06 on the channel's crystal (8 atoms): 8 s on 16 vCPUs (Intel Xeon).", "melt, quench and vibrations of the glass with PET-MAD, 6 runs (115 atoms): 1,914 to 2,595 s each on 4 vCPUs (AMD EPYC).", "r²SCAN relaxation of the glass in the DFT code, 6 runs (115 atoms): 233 to 635 s each on 16 vCPUs (Intel Xeon).", "levels of the glass in the DFT code, once with HSE06 and twice with dielectric-dependent PBE0, 6 runs (115 atoms): 401 to 928 s each on 16 vCPUs (Intel Xeon).", "melt and quench of the insulator on the channel with PET-MAD, 10 runs (282 atoms): 1,161 to 1,772 s each on 16 vCPUs (AMD EPYC).", "r²SCAN relaxation of the stack in the DFT code, 10 runs (378 atoms): 266 to 667 s each on 16 vCPUs (Intel Xeon)."]}